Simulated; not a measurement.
{"formula": "K2IF5", "space_group": "P-1", "property": "spin–orbit splittings at the band edges", "method": {"name": "r²SCAN with spin–orbit coupling", "program": "dft", "known_error": "In our tests on 11 semiconductors with no atom heavier than tellurium, r²SCAN's split-off energies were typically 5% under the measured ones (in Carrier and Wei, arXiv:cond-mat/0403409), while its gaps are usually too narrow, and its spin splittings have had only one test against measurement (Sakano et al., arXiv:1205.3005)."}, "notes": ["The bands, and so the gap, were made self-consistent with spin–orbit coupling, with no atom moved.", "The crystal has an inversion, which with time reversal keeps every level twofold, so no band's spins are split.", "Coordinates of k are in the reciprocal axes of the conventional cell.", "The remaining notes are on the crystal's structure and ground state.", "The gap of a halide in r²SCAN is typically 25 to 35% too narrow, by our tests."], "values": {"r²SCAN_gap_without_the_coupling_eV": 3.46, "r²SCAN_gap_with_the_coupling_eV": 3.44, "valence_top_at": "Γ", "conduction_bottom_at": "near k = (0.34, 0.16, 0.31)", "valence_spin_splitting_meV": 0, "valence_spin_splitting_coefficient_α_eV_Å": 0, "conduction_spin_splitting_meV": 0, "conduction_spin_splitting_coefficient_α_eV_Å": 0}, "structure": {"cell": {"a": 3.848, "b": 6.591, "c": 6.614, "alpha": 108.03, "beta": 92.15, "gamma": 100.76}, "sites": [["K", "2i", 0.4502, 0.3275, 0.6448], ["I", "1a", 0, 0, 0], ["F", "1g", 0, 0.5, 0.5], ["F", "2i", 0.1978, 0.9795, 0.2836], ["F", "2i", 0.3206, 0.2945, 0.0399]], "relaxed_in": "r²SCAN", "starting_structure": "a calculated one from the Alexandria database"}, "ground_state": {"method": "r²SCAN", "program": "dft", "energy_above_hull_meV_per_atom": 37, "magnetic_order": "none"}, "notes_on_the_results": {"notes": ["Without the coupling, neither edge is a threefold level that lies clear of the other bands, so no split-off energy is given.", "The remaining notes are on the crystal's structure and ground state.", "The crystal's relaxation began in space group P1 with 8 atoms in the primitive cell, and ended within 0.03 Å of the higher symmetry of space group P-1."]}, "run_times": {"this_property": ["r²SCAN+SOC single point with band energies (8 atoms, 60 k-points, with a search for the band edges over many further k-points): 11 s on 16 vCPUs (Intel Xeon)."]}}